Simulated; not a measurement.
{"formula": "RbNa3WO5", "space_group": "C2/m", "property": "relaxed structure and formation energy", "method": {"name": "r²SCAN", "program": "dft", "known_error": "On oxides and halides in our tests, it missed measured formation enthalpies by 0.07 eV per atom and volumes by 1% on average. Its competing phases and elements may have used any of our builds. Put on one zero, their energies agreed within 0.13 meV per atom in nine of ten, but about one magnetic run in fifty ended in another state."}, "notes": ["A learned potential took the relaxation's first steps, and DFT finished it. No distortion of lower symmetry was looked for, except any that an order of spins or orbitals brings, so the crystal may be unstable against one.", "The values with spin–orbit coupling rest on a further run, with no atom moved. All the others leave it out.", "The hull is built from a list of measured and predicted phases of these elements, in the same method. Most of those were relaxed by a learned potential and then loosely by DFT, which in a few left the potential's cell as it was.", "In our tests the cohesive energies of 22 transition metals missed by 0.4 eV per atom on average, and a compound carries its elements' errors in proportion.", "A label such as Na1 counts that element's sites, in the structure's order.", "The formation energy is relative to bcc Rb, bcc Na, bcc W and O₂ molecules.", "Our list of phases has no other structure of this formula, so none was compared.", "In a wide-gap oxide of Ti, V, Nb, Ta, Mo or W, the gap in r²SCAN is typically 0 to 15% below the measured edge of absorption, by our tests."], "structure": {"cell": {"a": 8.979, "b": 7.68, "c": 9.01, "beta": 104.16}, "sites": [["Rb", "4g", 0, 0.2508, 0], ["Na", "4i", 0.1894, 0, 0.7675], ["Na", "8j", 0.0975, 0.2536, 0.3894], ["W", "4i", 0.3104, 0, 0.2458], ["O", "4i", 0.102, 0, 0.2608], ["O", "4i", 0.2569, 0, 0.0383], ["O", "4i", 0.4753, 0, 0.7455], ["O", "8j", 0.1649, 0.2825, 0.6587]], "relaxed_in": "r²SCAN", "before_relaxation": {"source": "a guess, made by putting other elements into another crystal's structure, and relaxing or resizing it with learned potentials", "space_group": "C2/m", "cell": {"a": 8.991, "b": 7.715, "c": 8.944, "beta": 104.34}, "sites": [["Rb", "4g", 0, 0.25, 0], ["Na", "4i", 0.191, 0, 0.7668], ["Na", "8j", 0.0977, 0.2529, 0.3894], ["W", "4i", 0.311, 0, 0.2462], ["O", "4i", 0.1036, 0, 0.263], ["O", "4i", 0.2565, 0, 0.0372], ["O", "4i", 0.475, 0, 0.7443], ["O", "8j", 0.1648, 0.2818, 0.6601]]}}, "values": {"formation_energy_eV_per_atom": -2.156, "energy_above_hull_meV_per_atom": 0, "cohesive_energy_eV_per_atom": 4.77, "band_gap_eV": 4.22, "gap_is_direct": true, "least_direct_gap_eV": 4.22, "density_g_per_cm3": 4.61, "volume_Å3_per_atom": 15.06, "magnetic_order": "none", "formation_energy_with_spin_orbit_eV_per_atom": -2.151, "band_gap_with_spin_orbit_eV": 4.15, "least_direct_gap_with_spin_orbit_eV": 4.17, "dimensions_of_bonding": 3, "is_polar": false, "nearest_neighbours_Å": {"W–O": 1.81, "Na–O": 2.26, "Rb–O": 2.95}, "neighbours": {"Rb": "8 O at 2.95 to 3.00 Å [distorted RbO₈ cube; 4 more O at 3.73 to 3.75 Å]", "Na1": "5 O (3 at 2.37, 1 at 2.57 and 1 at 2.62 Å)", "Na2": "5 O at 2.26 to 2.36 Å", "W": "5 O (1 at 1.81, 2 at 1.87 and 2 at 1.91 Å) [WO₅ trigonal bipyramid]", "O1 and O3": "1 W at 1.91 Å, 3 Na (2 at 2.26 to 2.27 and 1 at 2.57 to 2.62 Å) and 2 Rb at 2.95 to 3.00 Å", "O2": "1 W at 1.81 Å, 1 Na at 2.37 Å and 4 Rb (2 at 2.96 and 2 at 2.99 Å)", "O4": "1 W at 1.87 Å and 4 Na at 2.29 to 2.37 Å"}, "shortest_distances_of_other_pairs_Å": {"Na–Na": 2.96, "Na–W": 3.2, "Rb–Na": 3.4, "Rb–W": 3.65, "Rb–Rb": 3.83}, "lowest_mixture_of_other_formulas": [{"formula": "Na4WO5", "space_group": "P-1", "share_of_atoms": 0.75, "formation_energy_eV_per_atom": -2.176, "structure_is_from": "the Materials Project"}, {"formula": "Rb4WO5", "space_group": "P-1", "share_of_atoms": 0.25, "formation_energy_eV_per_atom": -2.081, "structure_is_from": "the Materials Project"}], "energy_above_that_mixture_meV_per_atom": -4}, "notes_on_the_results": {"notes": ["Through its 5 O, Na1 shares edges with 4 Na, and corners with 2 Na (Na–O–Na 108°) and 5 W. Through its 5 O, Na2 shares edges with 4 Na and 2 W, and corners with 5 Na (Na–O–Na 108 to 155°) and 1 W. Through its 5 O, W shares edges with 4 Na, and corners with 7 Na. That count leaves out Rb.", "The relaxed crystal is itself among the listed phases, one built by analogy with a form of KNa₃WO₅.", "No moments survive from a start with parallel spins.", "The band gap is direct, at the zone-boundary point k = (0, 0, 0.5). The valence bands are as high at a point near k = (0.09, 0, −0.3), to within 0.01 eV. Here k is in the reciprocal axes of the conventional cell."]}, "run_times": {"relaxation_and_ground_state": ["The learned potential PET-MAD, first guess at the structure, which DFT may not use (20 atoms): 11 s on 4 vCPUs (Intel Xeon).", "r²SCAN single point, 2 runs (20 atoms, 30 k-points): 9 s and 15 s (spin-polarised) on 4 vCPUs (Intel Xeon).", "r²SCAN single point (20 atoms, 147 k-points): 13 s on 16 vCPUs (Intel Xeon).", "r²SCAN relaxation (20 atoms, 30 k-points, 6 steps): 12 s on 16 vCPUs (Intel Xeon).", "r²SCAN single point with band energies, 2 runs (20 atoms, 30 k-points): 6 s (bands at 28 k-points) and 19 s (bands at 79 k-points) on 16 vCPUs (Intel Xeon).", "r²SCAN single point with band energies (20 atoms, 30 k-points, bands at 15 k-points): 13 s on 4 vCPUs (Intel Xeon).", "r²SCAN+SOC single point with band energies (20 atoms, 30 k-points, bands at 12 k-points): 10 s on 16 vCPUs (Intel Xeon).", "Together these used 19 vCPU-minutes."]}}